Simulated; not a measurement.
{"title": "La dissolved in Nb₂N", "series": ["Guests in Nb₂N, on the Nb site", "La in conducting nitrides, on a metal's site"], "method": "Plane-wave PAW DFT in our DFT code, in a neutral periodic cell of the ideal crystal, of fixed size, at 0 K, with no zero-point energy or spin–orbit coupling. The learned potential PET-OMat-S 1.0 proposed starting structures, and gives none of the values. r²SCAN relaxed them with quicker settings: a 2×2×2 k-mesh, a smearing of 0.2 eV, coarser grids, larger cores for a host's late metals, and plane waves that fade out around 390 eV. r²SCAN's energies are single points at those structures, on a 6×6×6 mesh (interpolated from a coarser one) with that cutoff at 510 eV and a search for lower electronic and magnetic states, and are extrapolated from a smearing of 0.1 eV to none. PBEsol, RPBE and optB86b-vdW gave single points on the coarse mesh, with spin only where r²SCAN has moments and with those structures stretched to each one's own lattice, and take r²SCAN's correction for the mesh.", "definitions": "A solution energy is that of putting one guest atom in the crystal, and is positive where that costs energy. The guest comes from double hexagonal close-packed La. A removed host atom goes to a reservoir at either of two limits. Each is where the host meets that pure element (body-centred cubic Nb; N₂ gas) or, if that comes first, where the other element's vacancies cost nothing. Each method has its own limits, which are named as in r²SCAN. These are outer bounds, which ignore antisites, the host's other compounds and any that the guest would form. A relaxation volume is by how much the defect would swell the crystal at a fixed shape (which the bulk modulus also assumes), from the cell's pressure. The strain energy is roughly what that swelling would take off the solution energy, and hasn't been taken off. A route's highest saddle includes the making of any vacancy, and so is its activation energy in equilibrium, along its easiest direction. Routes and sites that aren't listed aren't compared, and may be lower.", "known_errors": "These solution energies haven't been checked against measurements. In compounds, activation energies were on average 51% off the measured ones, and 9 of 10 were too high. That misses our mark for the values. In tests, a final mesh 1.6 times as dense moved 9 solution energies by 0.03 eV on average (0.9% of their size, and 0.06 eV at most). Cells of twice the size moved 15 solution energies by 0.05 eV on average (1.4% of their size, and 0.19 eV at most). VASP in our DFT code's place moved 9 solution energies by 0.01 eV on average (0.3% of their size, and 0.03 eV at most).", "host": {"name": "Nb₂N", "structure": "ε-Fe₂N type, a hexagonal metal with half its octahedral holes filled", "space_group": "P-31m (162)", "r²SCAN lattice constants, Å": [5.304, 5.304, 4.977], "r²SCAN bulk modulus, GPa": 270, "supercell": "108 sites, at least 11.72 Å from their images", "formation energy, eV per atom": {"r²SCAN": -1.05, "PBEsol": -1.07, "RPBE": -0.81, "optB86b-vdW": -1.05}, "r²SCAN mean Bader charges, e": {"Nb": 0.89, "N": -1.78}, "r²SCAN chemical potentials, in eV from the pure elements'": {"Nb-rich": {"Nb": 0.0, "N": -3.15}, "N-rich": {"Nb": -1.58, "N": 0.0}}}, "sites": {"on the Nb site": {"solution energy, eV": {"against pure Nb": {"r²SCAN": 2.77, "PBEsol": 2.71, "RPBE": 2.61, "optB86b-vdW": 2.59}, "Nb-rich": {"r²SCAN": 2.77, "PBEsol": 2.71, "RPBE": 2.61, "optB86b-vdW": 2.59}, "N-rich": {"r²SCAN": 1.19, "PBEsol": 1.1, "RPBE": 1.39, "optB86b-vdW": 1.01}}, "agreement": "r²SCAN, PBEsol, RPBE and optB86b-vdW put its value against pure Nb from 2.59 to 2.77 eV, a spread of 6% of r²SCAN's value.", "in r²SCAN": {"guest's nearest atoms' distances, Å": {"N": [2.36, 2.38, 2.38]}, "guest's Bader charge, e": 1.05, "guest's Bader volume, Å³": 18.1, "guest's moment, μB": 0.0, "relaxation volume, Å³": 12.2, "those distances in the perfect crystal, Å": {"N": [2.16, 2.17, 2.17]}, "guest's distance from the site, Å": 0.08, "largest move of a host atom, Å": 0.21, "strain energy of the fixed cell, eV": 0.09, "atoms around the guest (x y z from it, Å)": "N -0.98 1.70 1.30; N -0.96 -1.63 -1.44; N 1.90 0.02 -1.44; Nb 0.85 1.61 2.48; Nb -1.81 0.07 2.48; Nb 0.90 -1.56 2.51; Nb -0.03 -3.10 -0.07; Nb 2.70 -1.52 -0.07; Nb 0.89 -1.53 -2.59; Nb -2.74 -1.56 -0.14; Nb 2.72 1.60 -0.14; Nb -2.74 1.58 -0.01; Nb 0.00 3.16 -0.01; Nb 0.93 1.56 -2.63; Nb -1.82 -0.02 -2.63"}}}, "compared": {"Nb-rich": {"each route's highest saddle over the guest on its lowest site, eV": {"by Nb vacancies": {"r²SCAN": 5.69, "PBEsol": 6.01, "RPBE": 5.34, "optB86b-vdW": 5.82}}}, "N-rich": {"each route's highest saddle over the guest on its lowest site, eV": {"by Nb vacancies": {"r²SCAN": 4.11, "PBEsol": 4.4, "RPBE": 4.13, "optB86b-vdW": 4.25}}}}, "run_times": ["r²SCAN relaxation of the perfect supercell, in our DFT code (108 atoms): 61 s on 16 vCPUs (AMD EPYC).", "r²SCAN single points at the full cutoff, on the fine mesh with a search for lower electronic states, and on the coarse mesh, in our DFT code (108 atoms): 679 s on 16 vCPUs (AMD EPYC).", "single points in PBEsol, RPBE, optB86b-vdW, in our DFT code (108 atoms): 146 s on 8 vCPUs (AMD EPYC).", "relaxations of a reference crystal or molecule in each functional, in our DFT code, 8 runs (1 to 9 atoms): 7 to 87 s each on 8 vCPUs (AMD EPYC).", "a search for single sites' forms with the learned potential PET-OMat-S 1.0, which only proposes structures (108 atoms): 57 s on 4 vCPUs (AMD EPYC).", "r²SCAN relaxations of one site, in our DFT code (108 atoms): 107 s on 8 vCPUs (AMD EPYC 9755).", "r²SCAN single points at the full cutoff, on the fine mesh with a search for lower electronic states, and on the coarse mesh, in our DFT code (108 atoms): 42 s on one H100.", "single points in PBEsol, RPBE, optB86b-vdW, in our DFT code (108 atoms): 12 s on one H100."]}